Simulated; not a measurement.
{"series": "Guests in place of Ni at the Σ3 (112)[1-10] symmetric tilt boundary of NiAl (CsCl type)", "what_changes": "the guest", "about": "These values are gathered from the members' own records, and the series may have further members that aren't given here. A pair of members is compared in the methods that have both. The methods disagree on it if two put it in opposite orders, each by more than any stated margin, and it's otherwise too close to tell if one is within that margin. Signs are counted likewise. A percentage is null where the mean size is within the margin. Agreement between methods doesn't show that they're right.", "quantities": [{"quantity": "segregation energy, in eV: the guest's lowest form at the boundary less its lowest in the bulk, so negative where it's bound", "methods_and_checks": [{"for": ["Mg in place of Ni", "Al in place of Ni", "Si in place of Ni", "P in place of Ni", "S in place of Ni", "Cl in place of Ni", "Ti in place of Ni", "Cu in place of Ni", "Zn in place of Ni", "Zr in place of Ni", "Ru in place of Ni", "Ag in place of Ni", "Sn in place of Ni"], "about": "r²SCAN relaxations, from a learned potential's search, with the other methods as single points on those structures, scaled to their own lattices. They're at 0 K, with one guest in a small periodic cell. A guest is kept to its named sort of site, in the bulk too, though it may prefer another. In our tests on 6 cases in conducting compounds, twice the area moved the lowest segregation energy by 0.03 eV on average (3% of the mean size, and at most 0.05 eV), and the change in the work of separation by 0.02 eV on average (2% of the mean size, and at most 0.03 eV). Harder searches on other potentials found a form over 0.05 eV lower, in the bulk or at the boundary, in 1 of 20 random cases, and on the faces in 1 of 20. The wider cells were of NiAl, RuAl and TiN, the searches were in those, ZrN and TaN, and neither had a silicide or an antisite. Too few measurements could be compared to pass or fail our segregation energies in conducting compounds. Against the only one, a loosely measured free energy in NiAl, r²SCAN bound the guest too strongly, by 438% of the measured size."}, {"for": ["Mn in place of Ni", "Co in place of Ni"], "about": "r²SCAN relaxations, from a learned potential's search, with the other methods as single points on those structures, scaled to their own lattices. They're at 0 K, with one guest in a small periodic cell. A guest is kept to its named sort of site, in the bulk too, though it may prefer another. In our tests on 6 cases in conducting compounds, twice the area moved the lowest segregation energy by 0.03 eV on average (3% of the mean size, and at most 0.05 eV), and the change in the work of separation by 0.02 eV on average (2% of the mean size, and at most 0.03 eV). Harder searches on other potentials found a form over 0.05 eV lower, in the bulk or at the boundary, in 1 of 20 random cases, and on the faces in 1 of 20. The wider cells were of NiAl, RuAl and TiN, the searches were in those, ZrN and TaN, and neither had a silicide or an antisite. Too few measurements could be compared to pass or fail our segregation energies in conducting compounds. Against the only one, a loosely measured free energy in NiAl, r²SCAN bound the guest too strongly, by 438% of the measured size."}, {"for": ["Mo in place of Ni", "Ta in place of Ni", "W in place of Ni"], "about": "r²SCAN relaxations, from a learned potential's search, with the other methods as single points on those structures, scaled to their own lattices. They're at 0 K, with one guest in a small periodic cell. A guest is kept to its named sort of site, in the bulk too, though it may prefer another. In our tests on 6 cases in conducting compounds, twice the area moved the lowest segregation energy by 0.03 eV on average (3% of the mean size, and at most 0.05 eV), and the change in the work of separation by 0.02 eV on average (2% of the mean size, and at most 0.03 eV). Harder searches on other potentials found a form over 0.05 eV lower, in the bulk or at the boundary, in 1 of 20 random cases, and on the faces in 1 of 20. The wider cells were of NiAl, RuAl and TiN, the searches were in those, ZrN and TaN, and neither had a silicide or an antisite. The perfect crystal's energy, from which a segregation energy counts, is corrected to a cell of 432 sites, by r²SCAN's change there, in every method. Too few measurements could be compared to pass or fail our segregation energies in conducting compounds. Against the only one, a loosely measured free energy in NiAl, r²SCAN bound the guest too strongly, by 438% of the measured size."}], "members": [{"member": "Mg in place of Ni", "r²SCAN": -0.47, "PBEsol": -0.47, "RPBE": -0.43}, {"member": "Al in place of Ni", "r²SCAN": -0.5, "PBEsol": -0.5, "RPBE": -0.45}, {"member": "Si in place of Ni", "r²SCAN": -0.6, "PBEsol": -0.58, "RPBE": -0.53}, {"member": "P in place of Ni", "r²SCAN": -0.8, "PBEsol": -0.76, "RPBE": -0.69}, {"member": "S in place of Ni", "r²SCAN": -0.79, "PBEsol": -0.7, "RPBE": -0.63}, {"member": "Cl in place of Ni", "r²SCAN": -0.62, "PBEsol": -0.54, "RPBE": -0.53}, {"member": "Ti in place of Ni", "r²SCAN": -0.67, "PBEsol": -0.67, "RPBE": -0.61}, {"member": "Mn in place of Ni", "r²SCAN": -0.33, "PBEsol": -0.23, "RPBE": -0.25}, {"member": "Co in place of Ni", "r²SCAN": -0.04, "PBEsol": -0.02, "RPBE": -0.02}, {"member": "Cu in place of Ni", "r²SCAN": -0.15, "PBEsol": -0.14, "RPBE": -0.13}, {"member": "Zn in place of Ni", "r²SCAN": -0.34, "PBEsol": -0.33, "RPBE": -0.32}, {"member": "Zr in place of Ni", "r²SCAN": -0.97, "PBEsol": -0.93, "RPBE": -0.85}, {"member": "Mo in place of Ni", "r²SCAN": -0.32, "PBEsol": -0.33, "RPBE": -0.28}, {"member": "Ru in place of Ni", "r²SCAN": -0.11, "PBEsol": -0.13, "RPBE": -0.11}, {"member": "Ag in place of Ni", "r²SCAN": -0.35, "PBEsol": -0.32, "RPBE": -0.3}, {"member": "Sn in place of Ni", "r²SCAN": -0.76, "PBEsol": -0.73, "RPBE": -0.67}, {"member": "Ta in place of Ni", "r²SCAN": -0.85, "PBEsol": -0.79, "RPBE": -0.72}, {"member": "W in place of Ni", "r²SCAN": -0.47, "PBEsol": -0.47, "RPBE": -0.4}], "agreement": {"margin": 0.05, "PBEsol against r²SCAN": {"on_each_member's_sign": {"agree": 17, "disagree": 0, "too_close_to_tell": 1}, "on_each_pair's_order": {"agree": 135, "disagree": 0, "too_close_to_tell": 18}, "mean_difference": 0.0278, "mean_absolute_difference_as_percent_of_the_mean_size": 6.1, "mean_absolute_difference_in_changes_between_members_as_percent_of_their_mean_size": 12.5}, "RPBE against r²SCAN": {"on_each_member's_sign": {"agree": 17, "disagree": 0, "too_close_to_tell": 1}, "on_each_pair's_order": {"agree": 135, "disagree": 0, "too_close_to_tell": 18}, "mean_difference": 0.0678, "mean_absolute_difference_as_percent_of_the_mean_size": 13.3, "mean_absolute_difference_in_changes_between_members_as_percent_of_their_mean_size": 15.8}}}, {"quantity": "change in the ideal work of separation, in eV for each guest, when the boundary is parted into two free faces, with the guest in its lowest form on or just under either face", "methods_and_checks": [{"for": ["Mg in place of Ni", "Al in place of Ni", "Si in place of Ni", "P in place of Ni", "S in place of Ni", "Cl in place of Ni", "Ti in place of Ni", "Cu in place of Ni", "Zn in place of Ni", "Zr in place of Ni", "Mo in place of Ni", "Ru in place of Ni", "Ag in place of Ni", "Sn in place of Ni", "Ta in place of Ni", "W in place of Ni"], "about": "r²SCAN relaxations, from a learned potential's search, with the other methods as single points on those structures, scaled to their own lattices. They're at 0 K, with one guest in a small periodic cell. A guest is kept to its named sort of site, in the bulk too, though it may prefer another. In our tests on 6 cases in conducting compounds, twice the area moved the lowest segregation energy by 0.03 eV on average (3% of the mean size, and at most 0.05 eV), and the change in the work of separation by 0.02 eV on average (2% of the mean size, and at most 0.03 eV). Harder searches on other potentials found a form over 0.05 eV lower, in the bulk or at the boundary, in 1 of 20 random cases, and on the faces in 1 of 20. The wider cells were of NiAl, RuAl and TiN, the searches were in those, ZrN and TaN, and neither had a silicide or an antisite. Too few measurements could be compared to pass or fail our changes to cohesion in conducting compounds. r²SCAN had the right sign for 0 of 2 guests that mechanical tests find to strengthen NiAl's boundaries, or for 2 of 2 with the guest left where the cut finds it. No other compound was checked."}, {"for": ["Mn in place of Ni", "Co in place of Ni"], "about": "r²SCAN relaxations, from a learned potential's search, with the other methods as single points on those structures, scaled to their own lattices. They're at 0 K, with one guest in a small periodic cell. A guest is kept to its named sort of site, in the bulk too, though it may prefer another. In our tests on 6 cases in conducting compounds, twice the area moved the lowest segregation energy by 0.03 eV on average (3% of the mean size, and at most 0.05 eV), and the change in the work of separation by 0.02 eV on average (2% of the mean size, and at most 0.03 eV). Harder searches on other potentials found a form over 0.05 eV lower, in the bulk or at the boundary, in 1 of 20 random cases, and on the faces in 1 of 20. The wider cells were of NiAl, RuAl and TiN, the searches were in those, ZrN and TaN, and neither had a silicide or an antisite. Too few measurements could be compared to pass or fail our changes to cohesion in conducting compounds. r²SCAN had the right sign for 0 of 2 guests that mechanical tests find to strengthen NiAl's boundaries, or for 2 of 2 with the guest left where the cut finds it. No other compound was checked."}], "members": [{"member": "Mg in place of Ni", "r²SCAN": -1.93, "PBEsol": -1.97, "RPBE": -1.53}, {"member": "Al in place of Ni", "r²SCAN": -1.27, "PBEsol": -1.31, "RPBE": -0.95}, {"member": "Si in place of Ni", "r²SCAN": -1.84, "PBEsol": -1.71, "RPBE": -1.45}, {"member": "P in place of Ni", "r²SCAN": -2.57, "PBEsol": -2.32, "RPBE": -2.09}, {"member": "S in place of Ni", "r²SCAN": -3.34, "PBEsol": -2.95, "RPBE": -2.91}, {"member": "Cl in place of Ni", "r²SCAN": -5.42, "PBEsol": -4.78, "RPBE": -4.8}, {"member": "Ti in place of Ni", "r²SCAN": -0.6, "PBEsol": -0.46, "RPBE": -0.18}, {"member": "Mn in place of Ni", "r²SCAN": -0.59, "PBEsol": 0.06, "RPBE": -0.04}, {"member": "Co in place of Ni", "r²SCAN": -0.05, "PBEsol": 0.0, "RPBE": 0.0}, {"member": "Cu in place of Ni", "r²SCAN": -0.31, "PBEsol": -0.32, "RPBE": -0.31}, {"member": "Zn in place of Ni", "r²SCAN": -0.96, "PBEsol": -0.97, "RPBE": -0.86}, {"member": "Zr in place of Ni", "r²SCAN": -1.66, "PBEsol": -1.43, "RPBE": -1.03}, {"member": "Mo in place of Ni", "r²SCAN": 0.1, "PBEsol": 0.13, "RPBE": 0.19}, {"member": "Ru in place of Ni", "r²SCAN": 0.0, "PBEsol": 0.03, "RPBE": 0.04}, {"member": "Ag in place of Ni", "r²SCAN": -1.14, "PBEsol": -1.04, "RPBE": -1.09}, {"member": "Sn in place of Ni", "r²SCAN": -3.76, "PBEsol": -3.54, "RPBE": -3.28}, {"member": "Ta in place of Ni", "r²SCAN": -0.27, "PBEsol": -0.22, "RPBE": -0.11}, {"member": "W in place of Ni", "r²SCAN": 0.1, "PBEsol": 0.1, "RPBE": 0.17}], "agreement": {"margin": 0.05, "PBEsol against r²SCAN": {"on_each_member's_sign": {"agree": 15, "disagree": 1, "too_close_to_tell": 2}, "on_each_pair's_order": {"agree": 144, "disagree": 3, "too_close_to_tell": 6}, "mean_difference": 0.156, "mean_absolute_difference_as_percent_of_the_mean_size": 11.6, "mean_absolute_difference_in_changes_between_members_as_percent_of_their_mean_size": 13.4}, "RPBE against r²SCAN": {"on_each_member's_sign": {"agree": 15, "disagree": 0, "too_close_to_tell": 3}, "on_each_pair's_order": {"agree": 143, "disagree": 5, "too_close_to_tell": 5}, "mean_difference": 0.293, "mean_absolute_difference_as_percent_of_the_mean_size": 20.4, "mean_absolute_difference_in_changes_between_members_as_percent_of_their_mean_size": 15.3}}}]}